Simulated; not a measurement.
{"material": "ZrO2, as a (001) film at -1% biaxial strain", "series": ["Fluorite oxides, in a cell of 32 formula units, as a (001) film at -1% strain: the host changes", "ZrO2, in a cell of 32 formula units, as a (001) film: the strain changes", "ZrO2, in a cell of 32 formula units, as a film at -1% strain: the film's plane changes"], "method": "Plane-wave PAW DFT in our DFT code, with static nuclei, in a neutral periodic cell of 32 formula units, Zr32O64. Structures were searched with the learned potential PET-MAD, which also proposed the steps, and relaxed on r²SCAN+rVV10's forces at the k-point (¼, ¼, ¼). Values in r²SCAN, PBEsol and LDA are each relaxed again in that functional, on its own lattice, and HSE06's are single points on the r²SCAN+rVV10 structures. Energies, gaps and charges are taken on four k-points that include Γ, after a search for lower electronic states, which also tries spin in the main method, and in the others if the gap is narrow. A gap is between the last filled and the first empty level there, a defect's included. The smooth cutoff is centred at 570 eV, or 510 eV in HSE06. The film is a bulk cell with no surfaces, whose plane is held at this strain from the same composition's stress-free polar phase (positive is tensile). It can stretch and shear out of that plane. The polar phase's long axis is a, its polar and spacer layers alternate along b, and its polar axis is c. Space groups are those of the pure oxides. Each phase was tested for a plateau by relaxing its atoms further, towards 0.001 eV/Å, and then its cell if they moved, and any fall of over 0.5 meV per formula unit was kept. The RPA (with screening to 400 eV) and G₀W₀ are single points on r²SCAN's orbitals, with the r²SCAN+rVV10 structures folded back to their small cells (4×4×4 k-points for 12 atoms). Coordinations are Hoppe's effective ones, with their weighted bond lengths. Each rival phase is clamped to the same plane, in the lowest of the orientations that fit it best. The polar phase has the film's named orientation, and is listed again in its own lowest one, which is the fair match for its rivals. Lattices are in the first one's axes. The other methods keep the main one's orientations, which needn't be their lowest, as the functionals differ in how far they favour a denser one. A phase that wasn't found may last in an orientation that fits less well. Two cells' levels are lined up by the mean electrostatic potential at their O atoms. There is no vibrational, surface or interface energy.", "known_errors": ["The checks against measurements give mean differences, for r²SCAN+rVV10 unless another method is named. Our marks were set beforehand. A value's is in brackets, and changes between compositions or stresses have to be within 50% of their size, with 80% going the right way.", "The polar phase's lattice constants, against measured ones of HfO2 with Ce, Y or Zr and of ZrO2: 0.6% off on 16 values (mark 1%). This met our marks.", "The HSE06 gap, against a film of Hf0.5Zr0.5O2: 6% too high on 1 value (mark 10%). This met our marks.", "The tetragonal phase's energy over the monoclinic's at 0 K, against the heats of that change in hot HfO2 and ZrO2: 28% too high on 2 values (mark 30%); the change is 98% off. This missed our marks.", "Whether the dopants with which one lab found a high remanent polarisation (Y, La, Sr, Ba, Nd, Sm and Er) favour polar over monoclinic HfO2, at 6.25%, more than those with a low one (Al, Ga, In, Mg, Co and Ni): 42 of 42 pairs go the right way. This met our marks. The order within either group wasn't tested.", "Which way HfO2's phases move with more Y, Sr, Ba, Mg or Ce, against experiment: 5 of 6 go the right way. This met our marks. The wrong one is Mg's.", "Other dopants weren't checked, nor the effects of vacancies or strain.", "VASP's r²SCAN+rVV10 differs by 6% on 23 energies (of 36 meV per formula unit on average).", "In undoped crystals, on 33 energies (of 47 meV per formula unit on average), the differences from the RPA are 6% for r²SCAN+rVV10, 33% for r²SCAN, 13% for PBEsol, 35% for LDA and 50% for HSE06.", "A doped cell's stress-free phases are searched twice, the second time harder. So a lower form may remain.", "Another quasi-random arrangement of the dopants changed 84 energies between phases by 24% on average, and 28 meV per formula unit at most."], "energy_over_the_polar_phase_meV_per_formula_unit": {"monoclinic (P2₁/c)": {"r²SCAN+rVV10": -27.6, "r²SCAN": -42.0, "PBEsol": -44.3, "LDA": -31.3, "HSE06": -50.4, "RPA@r²SCAN": -30.2, "methods_agree_on_the_sign": "yes"}, "antipolar orthorhombic (Pbca)": {"r²SCAN+rVV10": -19.5, "r²SCAN": -16.0, "PBEsol": -16.2, "LDA": -17.8, "HSE06": -13.2, "methods_agree_on_the_sign": "yes"}, "tetragonal (P4₂/nmc)": {"r²SCAN+rVV10": 26.1, "r²SCAN": 29.8, "PBEsol": 25.1, "LDA": 9.9, "HSE06": 30.8, "RPA@r²SCAN": 25.8, "methods_agree_on_the_sign": "yes"}, "best-oriented polar": {"r²SCAN+rVV10": 0.0, "r²SCAN": 0.0, "PBEsol": 0.0, "LDA": 0.0, "HSE06": 0.0, "RPA@r²SCAN": 0.0, "methods_agree_on_the_sign": "too close to tell"}}, "lowest_of_these": {"r²SCAN+rVV10": "monoclinic", "r²SCAN": "monoclinic", "PBEsol": "monoclinic", "LDA": "monoclinic", "HSE06": "monoclinic"}, "changes": {"from": "ZrO2, as a (001) film at 0% biaxial strain", "the monoclinic (P2₁/c) phase's energy over that of the polar phase in the film's named orientation, in meV per formula unit": {"r²SCAN+rVV10": 2.7, "r²SCAN": 1.7, "PBEsol": 3.2, "LDA": 4.3, "HSE06": 2.3, "RPA@r²SCAN": 3.9, "methods_agree_on_the_sign": "too close to tell"}, "the antipolar orthorhombic (Pbca) phase's energy over that of the polar phase in the film's named orientation, in meV per formula unit": {"r²SCAN+rVV10": -6.3, "r²SCAN": -7.1, "PBEsol": -5.6, "LDA": -4.8, "HSE06": -6.8, "methods_agree_on_the_sign": "yes"}, "the tetragonal (P4₂/nmc) phase's energy over that of the polar phase in the film's named orientation, in meV per formula unit": {"r²SCAN+rVV10": -6.4, "r²SCAN": -4.7, "PBEsol": -7.8, "LDA": -12.8, "HSE06": -6.2, "RPA@r²SCAN": -9.4, "methods_agree_on_the_sign": "yes"}, "the best-oriented polar phase's energy over that of the polar phase in the film's named orientation, in meV per formula unit": {"r²SCAN+rVV10": 0.0, "r²SCAN": 0.0, "PBEsol": 0.0, "LDA": 0.0, "HSE06": 0.0, "RPA@r²SCAN": 0.0, "methods_agree_on_the_sign": "too close to tell"}, "the polar phase's gap, in eV": {"r²SCAN+rVV10": -0.01, "r²SCAN": -0.01, "PBEsol": -0.02, "LDA": -0.01, "HSE06": -0.01, "G₀W₀@r²SCAN": 0.03, "methods_agree_on_the_sign": "too close to tell"}, "the polar phase's last filled and first empty levels, in eV": {"HSE06": [0.01, 0.0]}}, "phases": {"polar orthorhombic (Pca2₁)": {"search": "PET-MAD relaxed 1 start, of which 1 kept this phase, and r²SCAN+rVV10 refined 1.", "r²SCAN+rVV10": {"a_b_c_A": [5.218, 5.01, 5.116], "volume_per_cation_site_A3": 33.44, "by_element": {"Zr": {"coordination": 6.8, "bond_A": 2.139, "bader_charge_e": 2.69}, "O": {"coordination": 3.4, "bond_A": 2.137, "bader_charge_e": -1.34}}, "mean_anion_shifts_from_fluorite_A": {"tetragonal_along_a": 0.35, "polar_along_c": 0.297, "antipolar_along_c": 0.291}, "mean_stress_in_the_plane_GPa": -4.8}, "r²SCAN": {"a_b_c_A": [5.233, 5.021, 5.129]}, "PBEsol": {"a_b_c_A": [5.204, 5.0, 5.105]}, "LDA": {"a_b_c_A": [5.161, 4.966, 5.067]}, "gap_eV": {"r²SCAN+rVV10": 4.39, "r²SCAN": 4.39, "PBEsol": 3.85, "LDA": 3.89, "HSE06": 5.51, "G₀W₀@r²SCAN": 5.79}}, "monoclinic (P2₁/c)": {"search": "PET-MAD relaxed 4 starts, of which 4 kept this phase, and r²SCAN+rVV10 refined 1.", "r²SCAN+rVV10": {"a_b_c_A": [5.218, 5.01, 5.313], "angles_deg": [81.8, 90.0, 90.0], "volume_per_cation_site_A3": 34.37, "by_element": {"Zr": {"coordination": 6.7, "bond_A": 2.133, "bader_charge_e": 2.68}, "O": {"coordination": 3.4, "bond_A": 2.132, "bader_charge_e": -1.34}}, "mean_stress_in_the_plane_GPa": -5.1}, "r²SCAN": {"a_b_c_A": [5.233, 5.021, 5.351], "angles_deg": [81.6, 90.0, 90.0]}, "PBEsol": {"a_b_c_A": [5.204, 5.0, 5.326], "angles_deg": [81.4, 90.0, 90.0]}, "LDA": {"a_b_c_A": [5.161, 4.966, 5.276], "angles_deg": [81.4, 90.0, 90.0]}, "gap_eV": {"r²SCAN+rVV10": 4.26, "r²SCAN": 4.21, "PBEsol": 3.64, "LDA": 3.67, "HSE06": 5.33}, "last_filled_and_first_empty_levels'_shifts_from_the_polar_phase_eV": {"HSE06": [-0.1, -0.28]}}, "antipolar orthorhombic (Pbca)": {"search": "PET-MAD relaxed 3 starts, of which 3 kept this phase, and r²SCAN+rVV10 refined 3.", "r²SCAN+rVV10": {"a_b_c_A": [5.218, 5.01, 5.107], "volume_per_cation_site_A3": 33.38, "by_element": {"Zr": {"coordination": 6.8, "bond_A": 2.144, "bader_charge_e": 2.69}, "O": {"coordination": 3.4, "bond_A": 2.142, "bader_charge_e": -1.34}}, "mean_stress_in_the_plane_GPa": -3.1}, "r²SCAN": {"a_b_c_A": [5.233, 5.021, 5.119]}, "PBEsol": {"a_b_c_A": [5.204, 5.0, 5.095]}, "LDA": {"a_b_c_A": [5.161, 4.966, 5.057]}, "gap_eV": {"r²SCAN+rVV10": 4.37, "r²SCAN": 4.36, "PBEsol": 3.82, "LDA": 3.84, "HSE06": 5.5}, "last_filled_and_first_empty_levels'_shifts_from_the_polar_phase_eV": {"HSE06": [-0.12, -0.13]}}, "tetragonal (P4₂/nmc)": {"search": "PET-MAD relaxed 2 starts, of which 2 kept this phase, and r²SCAN+rVV10 refined 1.", "r²SCAN+rVV10": {"a_b_c_A": [5.218, 5.01, 5.099], "volume_per_cation_site_A3": 33.33, "by_element": {"Zr": {"coordination": 6.7, "bond_A": 2.15, "bader_charge_e": 2.7}, "O": {"coordination": 3.3, "bond_A": 2.15, "bader_charge_e": -1.35}}, "mean_stress_in_the_plane_GPa": -3.1}, "r²SCAN": {"a_b_c_A": [5.233, 5.021, 5.112]}, "PBEsol": {"a_b_c_A": [5.204, 5.0, 5.085]}, "LDA": {"a_b_c_A": [5.161, 4.966, 5.043]}, "gap_eV": {"r²SCAN+rVV10": 4.63, "r²SCAN": 4.64, "PBEsol": 4.05, "LDA": 4.03, "HSE06": 5.73}, "last_filled_and_first_empty_levels'_shifts_from_the_polar_phase_eV": {"HSE06": [-0.18, 0.04]}}, "best-oriented polar": {"search": "PET-MAD relaxed 4 starts, of which 4 kept this phase, and r²SCAN+rVV10 refined 3.", "r²SCAN+rVV10": {"a_b_c_A": [5.218, 5.01, 5.116], "volume_per_cation_site_A3": 33.44, "by_element": {"Zr": {"coordination": 6.8, "bond_A": 2.139, "bader_charge_e": 2.69}, "O": {"coordination": 3.4, "bond_A": 2.137, "bader_charge_e": -1.34}}, "mean_stress_in_the_plane_GPa": -4.8}, "r²SCAN": {"a_b_c_A": [5.233, 5.021, 5.129]}, "PBEsol": {"a_b_c_A": [5.204, 5.0, 5.105]}, "LDA": {"a_b_c_A": [5.161, 4.966, 5.067]}, "gap_eV": {"r²SCAN+rVV10": 4.39, "r²SCAN": 4.39, "PBEsol": 3.85, "LDA": 3.89, "HSE06": 5.51}, "last_filled_and_first_empty_levels'_shifts_from_the_polar_phase_eV": {"HSE06": [0.0, 0.0]}}, "non-polar orthorhombic (Pbcn)": {"not_found": "It wasn't found without stress, so it wasn't tried as a film."}}, "r²SCAN+rVV10_structure_of_the_polar_phase": {"cell_A": [[10.436, 0.0, 0.0], [0.0, 10.021, 0.0], [-0.001, -0.002, 10.233]], "fractional_positions": {"Zr": "0.0156 0.0090 0.0000; 0.0156 0.0090 0.5000; 0.9844 0.2410 0.2500; 0.9844 0.2410 0.7500; 0.0156 0.5090 0.0000; 0.0156 0.5090 0.5000; 0.9844 0.7410 0.2500; 0.9844 0.7410 0.7500; 0.2343 0.0090 0.2500; 0.2343 0.0090 0.7500; 0.2657 0.2410 0.0000; 0.2657 0.2410 0.5000; 0.2343 0.5090 0.2500; 0.2343 0.5090 0.7500; 0.2657 0.7410 0.0000; 0.2657 0.7410 0.5000; 0.5156 0.0090 0.0000; 0.5156 0.0090 0.5000; 0.4844 0.2410 0.2500; 0.4844 0.2410 0.7500; 0.5156 0.5090 0.0000; 0.5156 0.5090 0.5000; 0.4844 0.7410 0.2500; 0.4844 0.7410 0.7500; 0.7343 0.0090 0.2500; 0.7343 0.0090 0.7500; 0.7657 0.2410 0.0000; 0.7657 0.2410 0.5000; 0.7343 0.5090 0.2500; 0.7343 0.5090 0.7500; 0.7657 0.7410 0.0000; 0.7657 0.7410 0.5000", "O": "0.1325 0.1455 0.1256; 0.1175 0.1454 0.3756; 0.1325 0.1455 0.6256; 0.1175 0.1454 0.8756; 0.0653 0.4114 0.1824; 0.1846 0.4113 0.4324; 0.0653 0.4114 0.6824; 0.1846 0.4113 0.9324; 0.1325 0.6455 0.1256; 0.1175 0.6454 0.3756; 0.1325 0.6455 0.6256; 0.1175 0.6454 0.8756; 0.0653 0.9114 0.1824; 0.1846 0.9113 0.4324; 0.0653 0.9114 0.6824; 0.1846 0.9113 0.9324; 0.3824 0.1045 0.1256; 0.3675 0.1045 0.3756; 0.3824 0.1045 0.6256; 0.3675 0.1045 0.8756; 0.3154 0.3386 0.1825; 0.4346 0.3386 0.4324; 0.3154 0.3386 0.6825; 0.4346 0.3386 0.9324; 0.3824 0.6045 0.1256; 0.3675 0.6045 0.3756; 0.3824 0.6045 0.6256; 0.3675 0.6045 0.8756; 0.3154 0.8386 0.1825; 0.4346 0.8386 0.4324; 0.3154 0.8386 0.6825; 0.4346 0.8386 0.9324; 0.6325 0.1455 0.1256; 0.6175 0.1454 0.3756; 0.6325 0.1455 0.6256; 0.6175 0.1454 0.8756; 0.5653 0.4114 0.1824; 0.6846 0.4113 0.4324; 0.5653 0.4114 0.6824; 0.6846 0.4113 0.9324; 0.6325 0.6455 0.1256; 0.6175 0.6454 0.3756; 0.6325 0.6455 0.6256; 0.6175 0.6454 0.8756; 0.5653 0.9114 0.1824; 0.6846 0.9113 0.4324; 0.5653 0.9114 0.6824; 0.6846 0.9113 0.9324; 0.8824 0.1045 0.1256; 0.8675 0.1045 0.3756; 0.8824 0.1045 0.6256; 0.8675 0.1045 0.8756; 0.8154 0.3386 0.1825; 0.9346 0.3386 0.4324; 0.8154 0.3386 0.6825; 0.9346 0.3386 0.9324; 0.8824 0.6045 0.1256; 0.8675 0.6045 0.3756; 0.8824 0.6045 0.6256; 0.8675 0.6045 0.8756; 0.8154 0.8386 0.1825; 0.9346 0.8386 0.4324; 0.8154 0.8386 0.6825; 0.9346 0.8386 0.9324"}}, "run_times": ["one phase's search with PET-MAD, and its r²SCAN+rVV10 relaxations in our DFT code, 5 runs (96 atoms): 53 to 155 s each on 4 vCPUs (AMD EPYC).", "tighter r²SCAN+rVV10 relaxations of the phases in our DFT code, 6 runs (96 atoms): 42 to 110 s each on 8 vCPUs (AMD EPYC).", "one phase's r²SCAN+rVV10 relaxations in our DFT code as a clamped film, with starts and steps from PET-MAD, 5 runs (96 atoms): 84 to 269 s each on 4 vCPUs (AMD EPYC).", "r²SCAN+rVV10 single points in our DFT code, with a search for lower electronic states and Bader charges (96 atoms): 855 s on 8 vCPUs (AMD EPYC).", "the phases, bands and saddle relaxed again in r²SCAN, in our DFT code, with steps from PET-MAD (96 atoms): 1,282 s on 8 vCPUs (AMD EPYC).", "tighter r²SCAN relaxations of the phases in our DFT code (96 atoms): 278 s on 8 vCPUs (AMD EPYC).", "r²SCAN single points in our DFT code, with a search for lower electronic states (96 atoms): 275 s on 16 vCPUs (AMD EPYC).", "the phases, bands and saddle relaxed again in PBEsol, in our DFT code, with steps from PET-MAD (96 atoms): 1,019 s on 4 vCPUs (AMD EPYC).", "tighter PBEsol relaxations of the phases in our DFT code (96 atoms): 117 s on 8 vCPUs (AMD EPYC).", "PBEsol single points in our DFT code, with a search for lower electronic states (96 atoms): 98 s on 8 vCPUs (AMD EPYC).", "the phases, bands and saddle relaxed again in LDA, in our DFT code, with steps from PET-MAD (96 atoms): 1,452 s on 4 vCPUs (AMD EPYC).", "tighter LDA relaxations of the phases in our DFT code (96 atoms): 215 s on 8 vCPUs (AMD EPYC).", "LDA single points in our DFT code, with a search for lower electronic states (96 atoms): 70 s on 16 vCPUs (AMD EPYC).", "HSE06 single points in our DFT code, with a search for lower electronic states (96 atoms): 59 s on one H200.", "single point with r²SCAN, then the RPA, in our DFT code, 6 runs (12 atoms): 15 to 24 s each on one H200.", "single point with r²SCAN, then the RPA, in our DFT code (12 atoms): 14 s on one H100.", "single point with r²SCAN, then GW, in our DFT code (12 atoms): 12 s on one H200."]}